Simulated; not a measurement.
{"series": "Ar through sheets with a ten-atom hole (two fused rings) whose 8 rim atoms each carry one H", "what_changes": "the sheet", "about": "These values are gathered from the members' own records, and the series may have further members that aren't given here. A pair of members is compared in the methods that have both. The methods disagree on it if two put it in opposite orders, each by more than any stated margin, and it's otherwise too close to tell if one is within that margin. Signs are counted likewise. A percentage is null where the mean size is within the margin. Agreement between methods doesn't show that they're right.", "quantities": [{"quantity": "the highest saddle on the lowest way through that was found, over the free gas and the empty sheet (negative where it's no barrier to a molecule that comes from the gas), in eV", "methods_and_checks": ["Plane-wave PAW DFT in VASP 6.6.1, on a neutral, free-standing sheet. r²SCAN+rVV10 (in TaS₂ and NbS₂, rev-vdW-DF2) relaxed the minima and paths, which the learned potential PET-MAD-S 1.6 proposed, and the other functionals are single points at its structures. Energies are static, with no zero-point terms. This kind missed four of its five marks against measurements, in r²SCAN+rVV10, one of them only for want of two rates. The barriers out of bilayer silica's cage for Ar, Kr and Xe are 1% under, 11% over and 22% over those that we infer from release temperatures on Ru (Zhong et al., Adv. Funct. Mater. 29, 1806583), so their rise from Ar to Xe is 57% too steep. Ten wells on graphene are 19% deeper in all than values scaled from graphite's, and neon's twice as deep. Three wells' heights are within 4%. Of twelve measured limits on rates through perfect sheets, ten are met, and for two we have no rate. We found no measured barrier for a known vacancy, boundary or hole, so those are unchecked. The search can miss a lower path or minimum. Eight random cases were searched again, harder and from another seed: seven gave the same within 2 meV, and one a top 16% higher. In cells 1.8 times as large, three cases on graphene and h-BN had tops and wells within 7%. The other functionals are at the main one's lattice constant, so part of their spread is strain. In graphene and h-BN, RPBE gains about 0.8 eV for each Å by which the sheet's bonds lengthen in all, which can be most of a low barrier, and rev-vdW-DF2 a third of that. On the chalcogenides that turns the relaxations' noise into up to 0.01 eV, or all of helium's well. "], "members": [{"member": "graphene", "note": "At the top the sheet's bonds are 0.41 Å longer in all than when it is empty. By a fit across our cases, that alone lowers RPBE+D3(0)'s value by about 0.3 eV, as the sheet isn't at its own lattice constant, so the spread here isn't that of the fully relaxed methods.", "r²SCAN+rVV10": 0.273, "HSE06+D3(BJ)": 0.397, "rev-vdW-DF2": 0.214, "RPBE+D3(0)": 0.03}, {"member": "monolayer h-BN", "note": "At the top the sheet's bonds are 0.41 Å longer in all than when it is empty. By a fit across our cases, that alone lowers RPBE+D3(0)'s value by about 0.3 eV, as the sheet isn't at its own lattice constant, so the spread here isn't that of the fully relaxed methods.", "r²SCAN+rVV10": 0.238, "HSE06+D3(BJ)": 0.355, "rev-vdW-DF2": 0.175, "RPBE+D3(0)": 0.036}], "agreement": {"margin": 0.05, "all methods": {"on_each_member's_sign": {"agree": 0, "disagree": 0, "too_close_to_tell": 2}, "on_each_pair's_order": {"agree": 0, "disagree": 0, "too_close_to_tell": 1}}, "HSE06+D3(BJ) against r²SCAN+rVV10": {"on_each_member's_sign": {"agree": 2, "disagree": 0}, "on_each_pair's_order": {"agree": 0, "disagree": 0, "too_close_to_tell": 1}, "mean_difference": 0.12, "mean_absolute_difference_as_percent_of_the_mean_size": 47.2, "mean_absolute_difference_in_changes_between_members_as_percent_of_their_mean_size": null}, "rev-vdW-DF2 against r²SCAN+rVV10": {"on_each_member's_sign": {"agree": 2, "disagree": 0}, "on_each_pair's_order": {"agree": 0, "disagree": 0, "too_close_to_tell": 1}, "mean_difference": -0.061, "mean_absolute_difference_as_percent_of_the_mean_size": 23.9, "mean_absolute_difference_in_changes_between_members_as_percent_of_their_mean_size": null}, "RPBE+D3(0) against r²SCAN+rVV10": {"on_each_member's_sign": {"agree": 0, "disagree": 0, "too_close_to_tell": 2}, "on_each_pair's_order": {"agree": 0, "disagree": 0, "too_close_to_tell": 1}, "mean_difference": -0.223, "mean_absolute_difference_as_percent_of_the_mean_size": 87.1, "mean_absolute_difference_in_changes_between_members_as_percent_of_their_mean_size": null}}}, {"quantity": "the lowest unbonded minimum that was found at the opening before any hump of the way through, from above, over the free gas and the empty sheet (negative where it binds), in eV", "methods_and_checks": ["Plane-wave PAW DFT in VASP 6.6.1, on a neutral, free-standing sheet. r²SCAN+rVV10 (in TaS₂ and NbS₂, rev-vdW-DF2) relaxed the minima and paths, which the learned potential PET-MAD-S 1.6 proposed, and the other functionals are single points at its structures. Energies are static, with no zero-point terms. This kind missed four of its five marks against measurements, in r²SCAN+rVV10, one of them only for want of two rates. The barriers out of bilayer silica's cage for Ar, Kr and Xe are 1% under, 11% over and 22% over those that we infer from release temperatures on Ru (Zhong et al., Adv. Funct. Mater. 29, 1806583), so their rise from Ar to Xe is 57% too steep. Ten wells on graphene are 19% deeper in all than values scaled from graphite's, and neon's twice as deep. Three wells' heights are within 4%. Of twelve measured limits on rates through perfect sheets, ten are met, and for two we have no rate. We found no measured barrier for a known vacancy, boundary or hole, so those are unchecked. The search can miss a lower path or minimum. Eight random cases were searched again, harder and from another seed: seven gave the same within 2 meV, and one a top 16% higher. In cells 1.8 times as large, three cases on graphene and h-BN had tops and wells within 7%. The other functionals are at the main one's lattice constant, so part of their spread is strain. In graphene and h-BN, RPBE gains about 0.8 eV for each Å by which the sheet's bonds lengthen in all, which can be most of a low barrier, and rev-vdW-DF2 a third of that. On the chalcogenides that turns the relaxations' noise into up to 0.01 eV, or all of helium's well. "], "members": [{"member": "graphene", "r²SCAN+rVV10": -0.121, "HSE06+D3(BJ)": -0.111, "rev-vdW-DF2": -0.104, "RPBE+D3(0)": -0.117}, {"member": "monolayer h-BN", "r²SCAN+rVV10": -0.107, "HSE06+D3(BJ)": -0.098, "rev-vdW-DF2": -0.093, "RPBE+D3(0)": -0.097}], "agreement": {"margin": 0.02, "all methods": {"on_each_member's_sign": {"agree": 2, "disagree": 0}, "on_each_pair's_order": {"agree": 0, "disagree": 0, "too_close_to_tell": 1}}, "HSE06+D3(BJ) against r²SCAN+rVV10": {"on_each_member's_sign": {"agree": 2, "disagree": 0}, "on_each_pair's_order": {"agree": 0, "disagree": 0, "too_close_to_tell": 1}, "mean_difference": 0.0095, "mean_absolute_difference_as_percent_of_the_mean_size": 8.3, "mean_absolute_difference_in_changes_between_members_as_percent_of_their_mean_size": null}, "rev-vdW-DF2 against r²SCAN+rVV10": {"on_each_member's_sign": {"agree": 2, "disagree": 0}, "on_each_pair's_order": {"agree": 0, "disagree": 0, "too_close_to_tell": 1}, "mean_difference": 0.0155, "mean_absolute_difference_as_percent_of_the_mean_size": 13.6, "mean_absolute_difference_in_changes_between_members_as_percent_of_their_mean_size": null}, "RPBE+D3(0) against r²SCAN+rVV10": {"on_each_member's_sign": {"agree": 2, "disagree": 0}, "on_each_pair's_order": {"agree": 0, "disagree": 0, "too_close_to_tell": 1}, "mean_difference": 0.007, "mean_absolute_difference_as_percent_of_the_mean_size": 6.1, "mean_absolute_difference_in_changes_between_members_as_percent_of_their_mean_size": null}}}]}